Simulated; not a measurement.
{"title": "On β-ZrF₄(-111), one Zr atom takes 2 acac in exchange for the surface's halide", "sort": "ligand exchange", "process": "A model of a step in thermal atomic layer etching. Materials and reagents are varied systematically, so this pair needn't be a known or workable etch.", "surface": "β-ZrF₄(-111). The reacting atom is one of the top Zr atoms, chosen for its low coordination. It starts with 6 F as neighbours, of which 1 F is terminal.", "notation": "Each energy is that of its equation's right side less the left, so it's negative where energy is released. What isn't in square brackets is a gas. acac is acetylacetonate.", "series": [{"series": "On fluorides and fluorinated surfaces, a metal atom takes 2 acac in exchange for the surface's halide", "what_changes": "the surface", "here": "β-ZrF₄(-111)"}, {"series": "On surfaces of ZrF₄, a metal atom takes 2 acac in exchange for the surface's halide", "what_changes": "the face or the site", "here": "β-ZrF₄(-111)"}, {"series": "On β-ZrF₄(-111), one Zr atom takes 2 of an anionic ligand in exchange for the surface's halide", "what_changes": "the ligand", "here": "acac"}, {"series": "On β-ZrF₄(-111), one Zr atom takes one acac after another", "what_changes": "their number", "here": 2}], "method": {"slab": "The slab was cut from the crystal, at r²SCAN+rVV10's lattice, as a stoichiometric and nonpolar one whose ending the learned potential PET-MAD chose. Both its sides were relaxed in r²SCAN+rVV10 before its lowest atoms were held. For this record DFT relaxed all but the 40 held atoms of the slab's 135 (Zr₂₇F₁₀₈), in a periodic cell of 12.59 by 15.35 Å at 112° (1.80 nm²) that is 30 Å high.", "dft": "Plane-wave PAW DFT in our DFT code, with a cutoff of 570 eV (around which the plane waves fade out), the Γ point alone, Gaussian smearing of 0.02 eV and a dipole correction. Each gas is one molecule in a box, at the same cutoff. Structures were converged on r²SCAN+rVV10's own forces, to 0.03 eV/Å unless a doubt says otherwise, by our optimiser, in which a learned potential only chooses the next point. Each energy is then a single point with a search for lower electronic states, magnetic ones included. The values in HSE06-D3(BJ), rev-vdW-DF2, RPBE and ωB97M-V are such single points on r²SCAN+rVV10's structures, and not those methods' own minima or saddles. RPBE has no dispersion term, so can put a state that dispersion binds, as it does a large adsorbed molecule, far too high.", "search": "Each changed surface was searched with the potential PET-MAD-S 1.6, learned from r²SCAN without spin, with D3(BJ) added, in 144 to 480 relaxations from random starts, short hot dynamics, ligands placed anew and hops of anions. Only forms in which every ligand is whole and bonded to the reacting atom, and no other metal atom has moved by over 1.6 Å, were counted. Those counts include a deeper search, from new starts and with more moves of anions, for the surface with 2 acac on its Zr atom and 2 F fewer and the surface without its Zr atom and 4 F. The vacancy was also searched without the limit on moves, which gained 0.1 eV at most. Molecules' shapes and spins were searched with the learned potential OrbMol-v2. DFT relaxed the lowest one or few of each, and its own lowest is given. A lower form may exist.", "crystal": "The bulk crystal is ZrF₄ in the space group C2/c, relaxed in r²SCAN+rVV10, with a 3×3×4 mesh of k-points."}, "known_errors": ["This sort missed our check against the temperatures at which chlorosilanes and TiCl₄ begin to etch fluoride powders, which tests only an order. Over 17 cases, the energy of an atom's whole removal from one flat face in r²SCAN+rVV10 put 28 of 38 like pairs (74%) in the measured order, where the mark was 75% and chance gives 50%. Those cases rest on seven slabs, and no other ligand or sort of surface was tested.", "A search with twice the effort and another seed led DFT to a form of one of the changed surfaces over 0.1 eV lower in 11 of 46 repeated cases (by up to 1.33 eV). Those repeats were made without any deeper search. On halides, slabs with 1.5 to 2.1 times the atoms changed 12 cases' energies by 0.076 eV on average (2.1% of their mean size), and by at most 0.22. VASP, on the same structures and where it found the same total moments, changed 26 cases' energies by 0.035 eV on average (1.3% of their mean size), and by at most 0.18. A finer k-mesh changed 24 cases' energies by 0.007 eV on average (0.2% of their mean size), and by at most 0.08.", "With two or more ligands on the atom, one search alone can miss a far lower form. ", "Molecules and crystals passed our check of the changes between like cases, against measured or tabulated enthalpies, which include the vibrations that these energies lack. r²SCAN+rVV10's mean errors, with their shares of the enthalpies' mean size, were 0.17 eV (5%) for 19 sublimations of halides, 0.10 eV (9%) for 13 gaseous dimers and adducts, 0.31 eV (33%) for 9 gas reactions that each exchange two to four F for Cl (half of it from InF₃ alone) and 0.33 eV (35%) for 4 reactions that form gaseous acetylacetonates. In the first two groups its values mostly lie above the enthalpies. On r²SCAN+rVV10's structures the four shares were 4, 8, 50 and 52% in HSE06-D3(BJ); 11, 10, 39 and 46% in rev-vdW-DF2; 43, 42, 41 and 53% in RPBE; 4, 5, 35 and 24% in ωB97M-V.", "Energies are electronic ones, extrapolated to no smearing, with no zero-point, thermal or entropy terms and no spin–orbit coupling. They hold for this slab and coverage, and the slab's size wasn't varied for this case.", "These are differences between minima. No barrier was calculated, nor any decomposition of the ligands, and each gas is the one written molecule, though some would condense or form larger ones."], "values": [{"quantity": "energy to take up the last ligand from its acid", "definition": "[the surface with 1 acac on its Zr atom and 1 F fewer] + Hacac → [the surface with 2 acac on its Zr atom and 2 F fewer] + HF", "eV": {"r²SCAN+rVV10": 0.01, "HSE06-D3(BJ)": -0.04, "rev-vdW-DF2": 0.01, "RPBE": 0.8, "ωB97M-V": -0.02}, "agreement": "The 4 methods with dispersion lie on both sides of zero, and span 0.05 eV."}, {"quantity": "energy for the atom to leave with its ligands", "definition": "[the surface with 2 acac on its Zr atom and 2 F fewer] → [the surface without its Zr atom and 4 F] + ZrF₂(acac)₂", "eV": {"r²SCAN+rVV10": 2.71, "HSE06-D3(BJ)": 2.46, "rev-vdW-DF2": 2.03, "RPBE": -0.24, "ωB97M-V": 2.64}, "agreement": "The 4 methods with dispersion agree on the sign, and span 0.68 eV, or 25% of r²SCAN+rVV10's value. RPBE, without dispersion, has the opposite sign to r²SCAN+rVV10."}, {"quantity": "energy for the atom to leave as its plain halide", "definition": "[the starting surface] → [the surface without its Zr atom and 4 F] + ZrF₄", "eV": {"r²SCAN+rVV10": 2.75, "HSE06-D3(BJ)": 2.41, "rev-vdW-DF2": 2.02, "RPBE": 0.52, "ωB97M-V": 2.74}, "agreement": "The 4 methods with dispersion agree on the sign, and span 0.73 eV, or 27% of r²SCAN+rVV10's value. RPBE, without dispersion, has the same sign as r²SCAN+rVV10."}, {"quantity": "energy of the whole removal from this site", "definition": "[the starting surface] + 2 Hacac → [the surface without its Zr atom and 4 F] + ZrF₂(acac)₂ + 2 HF", "eV": {"r²SCAN+rVV10": 2.31, "HSE06-D3(BJ)": 1.99, "rev-vdW-DF2": 1.79, "RPBE": 0.83, "ωB97M-V": 2.14}, "agreement": "The 4 methods with dispersion agree on the sign, and span 0.52 eV, or 23% of r²SCAN+rVV10's value. RPBE, without dispersion, has the same sign as r²SCAN+rVV10."}, {"quantity": "energy of the whole removal from the bulk crystal", "definition": "[one Zr atom's share of the bulk crystal] + 2 Hacac → ZrF₂(acac)₂ + 2 HF", "eV": {"r²SCAN+rVV10": 2.16, "HSE06-D3(BJ)": 1.86, "rev-vdW-DF2": 1.65, "RPBE": 0.68, "ωB97M-V": 2.02}, "agreement": "The 4 methods with dispersion agree on the sign, and span 0.51 eV, or 24% of r²SCAN+rVV10's value. RPBE, without dispersion, has the same sign as r²SCAN+rVV10."}, {"quantity": "energy to take up the last ligand from another reagent", "definition": "[the surface with 1 acac on its Zr atom and 1 F fewer] + Sn(acac)₂ → [the surface with 2 acac on its Zr atom and 2 F fewer] + SnF(acac)", "eV": {"r²SCAN+rVV10": -0.22, "HSE06-D3(BJ)": -0.27, "rev-vdW-DF2": -0.26, "RPBE": 0.23, "ωB97M-V": -0.16}, "agreement": "The 4 methods with dispersion agree on the sign, and span 0.11 eV, or 50% of r²SCAN+rVV10's value. RPBE, without dispersion, has the opposite sign to r²SCAN+rVV10."}, {"quantity": "energy of the whole removal from this site by that reagent", "definition": "[the starting surface] + 2 Sn(acac)₂ → [the surface without its Zr atom and 4 F] + ZrF₂(acac)₂ + 2 SnF(acac)", "eV": {"r²SCAN+rVV10": 1.86, "HSE06-D3(BJ)": 1.54, "rev-vdW-DF2": 1.26, "RPBE": -0.3, "ωB97M-V": 1.85}, "agreement": "The 4 methods with dispersion agree on the sign, and span 0.60 eV, or 32% of r²SCAN+rVV10's value. RPBE, without dispersion, has the opposite sign to r²SCAN+rVV10."}], "notes": ["With 2 acac, the Zr atom has moved 3.2 Å from its site, and is already partly removed."], "states": {"about": "All of these are r²SCAN+rVV10's, unless a key names another method. An atom's number is its place in the cell, and a bonded neighbour is any atom within about 1.3 times the sum of the covalent radii. A slab's gap and edges are those of the whole thin slab at its k-points, surface states and underside included, so they aren't the material's own. Where a molecule has no bound empty level, its LUMO is a state of its box. The dipole is the whole cell's, and is positive where its positive end is on top. Numbers differ from state to state. Positions are those of the reacting atom, its ligands and their bonded neighbours, or of the atoms around a vacancy, with the vacuum along +z.", "each": [{"state": "the starting surface", "formula": "Zr₂₇F₁₀₈", "bonded_neighbours_Å": {"Zr17": "F112 1.88, F49 1.99, F70 2.06, F61 2.09, F73 2.10, F77 2.11"}, "bonds_that_tie_it_to_the_surface_Å": {"Zr17": [1.99, 2.06, 2.09, 2.1, 2.11]}, "bader_charges_e": {"Zr17": 2.89}, "gap_eV": {"r²SCAN+rVV10": 5.53, "HSE06-D3(BJ)": 7.02}, "band_edges_from_the_vacuum_eV": {"r²SCAN+rVV10": {"highest_filled": -10.1, "lowest_empty": -4.57}, "HSE06-D3(BJ)": {"highest_filled": -11.23, "lowest_empty": -4.21}}, "dipole_e_Å": 0.5, "positions_Å": "Zr17 1.14 2.70 14.74; F49 -0.49 1.56 14.67; F61 -0.09 4.36 14.44; F70 2.49 1.14 14.52; F73 2.74 4.02 14.41; F77 0.91 2.79 12.64; F112 1.22 2.90 16.60"}, {"state": "the surface with 1 acac on its Zr atom and 1 F fewer", "formula": "Zr₂₇C₅H₇O₂F₁₀₇", "other_starts_relaxed_by_dft_lie_higher_by_eV": [0.0, 0.01, 0.04], "bonded_neighbours_Å": {"Zr17": "F49 2.05, F70 2.12, F77 2.13, F61 2.14, F73 2.15, O141 2.07, O135 2.08"}, "bonds_that_tie_it_to_the_surface_Å": {"Zr17": [2.05, 2.12, 2.13, 2.14, 2.15]}, "ligands'_bonds_to_metal_atoms_Å": ["acac: O135–Zr17 2.08, O141–Zr17 2.07"], "rise_from_its_starting_place_Å": 0.12, "bader_charges_e": {"Zr17": 2.86, "O135": -1.22, "O141": -1.22, "sum over the ligands": -0.54}, "gap_eV": {"r²SCAN+rVV10": 3.62, "HSE06-D3(BJ)": 4.5}, "dipole_e_Å": 1.78}, {"state": "the surface with 2 acac on its Zr atom and 2 F fewer", "formula": "Zr₂₇C₁₀H₁₄O₄F₁₀₆", "other_starts_relaxed_by_dft_lie_higher_by_eV": [0.15, 0.29, 0.35, 0.49], "bonded_neighbours_Å": {"Zr17": "O154 2.06, O140 2.08, O148 2.09, O134 2.10, F49 2.11, F63 2.20, F70 2.21"}, "bonds_that_tie_it_to_the_surface_Å": {"Zr17": [2.11, 2.2, 2.21]}, "ligands'_bonds_to_metal_atoms_Å": ["acac: O134–Zr17 2.10, O140–Zr17 2.08", "acac: O148–Zr17 2.09, O154–Zr17 2.06"], "rise_from_its_starting_place_Å": 1.28, "bader_charges_e": {"Zr17": 2.78, "O134": -1.23, "O140": -1.23, "O148": -1.22, "O154": -1.24, "sum over the ligands": -1.08}, "gap_eV": {"r²SCAN+rVV10": 3.43, "HSE06-D3(BJ)": 4.25}, "band_edges_from_the_vacuum_eV": {"r²SCAN+rVV10": {"highest_filled": -6.42, "lowest_empty": -2.99}, "HSE06-D3(BJ)": {"highest_filled": -6.9, "lowest_empty": -2.65}}, "dipole_e_Å": 2.03, "positions_Å": "Zr17 4.03 2.31 16.02; F49 3.42 3.81 14.66; F63 5.16 1.57 14.29; F70 2.90 0.94 14.69; O134 6.03 2.85 16.34; C135 6.66 3.77 16.98; C136 8.15 3.73 16.88; C137 6.02 4.74 17.73; C138 4.64 4.72 17.93; C139 3.96 5.76 18.76; O140 3.87 3.82 17.44; H141 8.62 4.60 17.33; H142 8.46 3.65 15.83; H143 8.51 2.82 17.36; H144 6.60 5.52 18.19; H145 3.28 6.32 18.11; H146 4.66 6.44 19.23; H147 3.34 5.27 19.52; O148 2.20 1.89 16.94; C149 1.66 0.77 17.22; C150 0.17 0.72 17.23; C151 2.40 -0.39 17.50; C152 3.78 -0.45 17.40; C153 4.54 -1.67 17.79; O154 4.50 0.53 16.95; H155 -0.14 0.37 16.24; H156 -0.25 1.72 17.38; H157 -0.22 0.02 17.96; H158 1.87 -1.28 17.81; H159 4.91 -2.15 16.89; H160 3.92 -2.39 18.33; H161 5.41 -1.39 18.38"}, {"state": "Hacac", "formula": "C₅H₈O₂", "bonded_neighbours_Å": {"H1": "O8 1.03"}, "bader_charges_e": {"H1": 0.65, "O8": -1.2}}, {"state": "HF", "formula": "HF", "bonded_neighbours_Å": {"H1": "F2 0.92"}, "bader_charges_e": {"H1": 0.72, "F2": -0.72}}, {"state": "the surface without its Zr atom and 4 F", "formula": "Zr₂₆F₁₀₄", "other_starts_relaxed_by_dft_lie_higher_by_eV": [0.15, 0.15, 0.18, 0.33], "bonded_neighbours_Å": {"F58": "Zr11 1.89", "F73": "Zr9 2.07, Zr12 2.27", "F67": "Zr14 1.88", "F107": "Zr10 1.88", "Zr11": "F58 1.89, F71 2.02, F105 2.02, F70 2.05, F44 2.08, F59 2.09", "Zr10": "F107 1.88, F55 2.07, F75 2.08, F56 2.09, F57 2.11, F52 2.13, F110 2.28", "Zr5": "F113 1.87, F95 1.99, F102 2.05, F40 2.07, F38 2.07, F94 2.14", "Zr12": "8 F at 2.07 to 2.27"}, "gap_eV": {"r²SCAN+rVV10": 5.57, "HSE06-D3(BJ)": 7.06}, "dipole_e_Å": 0.59, "positions_Å": "Zr5 -2.68 0.66 13.76; Zr10 4.08 5.87 13.94; Zr11 -1.80 5.21 13.11; Zr12 3.36 3.15 10.77; F58 -1.34 3.99 14.48; F67 3.82 1.12 14.95; F73 1.38 3.25 11.87; F107 3.25 5.22 15.50"}, {"state": "ZrF₂(acac)₂", "formula": "ZrC₁₀H₁₄O₄F₂", "bonded_neighbours_Å": {"Zr1": "F2 1.92, F3 1.92, O4 2.10, O18 2.10, O10 2.19, O24 2.19"}, "bader_charges_e": {"Zr1": 2.78, "F2": -0.71, "F3": -0.71, "O4": -1.25, "O10": -1.25, "O18": -1.25, "O24": -1.25}, "homo_lumo_gap_eV": {"r²SCAN+rVV10": 3.64, "HSE06-D3(BJ)": 4.45}, "positions_Å": "Zr1 11.36 11.37 10.35; F2 12.12 11.00 12.08; F3 12.26 13.01 9.88; O4 12.61 10.22 9.12; C5 12.54 9.08 8.53; C6 13.65 8.77 7.59; C7 11.51 8.16 8.75; C8 10.48 8.37 9.69; C9 9.47 7.29 9.93; O10 10.36 9.43 10.37; H11 14.60 8.82 8.13; H12 13.69 9.54 6.82; H13 13.55 7.79 7.13; H14 11.54 7.22 8.22; H15 9.51 7.01 10.98; H16 9.63 6.42 9.31; H17 8.47 7.70 9.75; O18 9.58 12.13 11.18; C19 8.37 12.30 10.79; C20 7.41 12.72 11.84; C21 7.96 12.11 9.47; C22 8.84 11.79 8.42; C23 8.33 11.71 7.02; O24 10.08 11.57 8.59; H25 6.40 12.85 11.46; H26 7.75 13.66 12.29; H27 7.40 11.98 12.64; H28 6.92 12.28 9.23; H29 8.57 10.72 6.61; H30 8.87 12.43 6.40; H31 7.26 11.89 6.95"}, {"state": "ZrF₄", "formula": "ZrF₄", "bonded_neighbours_Å": {"Zr1": "F5 1.90, F3 1.90, F2 1.90, F4 1.90"}, "bader_charges_e": {"Zr1": 2.75, "F5": -0.69}}, {"state": "Sn(acac)₂", "formula": "SnC₁₀H₁₄O₄", "bonded_neighbours_Å": {"Sn1": "O8 2.15, O22 2.15, O2 2.26, O16 2.26"}, "bader_charges_e": {"Sn1": 1.45, "O22": -1.25}}, {"state": "SnF(acac)", "formula": "SnC₅H₇O₂F", "bonded_neighbours_Å": {"Sn1": "F2 1.96, O9 2.13, O3 2.13"}, "bader_charges_e": {"Sn1": 1.44, "F2": -0.76, "O9": -1.25}}]}, "run_times": ["r²SCAN+rVV10 relaxation in our DFT code, with the learned potential PET-MAD choosing the steps, 20 runs (130 to 161 atoms): 48 to 373 s each on 16 vCPUs (AMD EPYC, Intel Xeon).", "r²SCAN+rVV10 single point in our DFT code, with a search for lower electronic states, 20 runs (130 to 161 atoms): 89 to 364 s each on 16 vCPUs (AMD EPYC, Intel Xeon).", "search for low forms with the learned potential PET-MAD and D3(BJ), 7 runs (130 to 161 atoms): 1,600 to 4,739 s each on 16 vCPUs (AMD EPYC, Intel Xeon).", "search for low forms with the learned potential PET-MAD and D3(BJ) (135 atoms): 2,997 s on 32 vCPUs (AMD EPYC).", "rev-vdW-DF2 single point in our DFT code, with a search for lower electronic states, 5 runs (130 to 161 atoms): 48 to 182 s each on 16 vCPUs (AMD EPYC, Intel Xeon).", "RPBE single point in our DFT code, with a search for lower electronic states, 5 runs (130 to 161 atoms): 39 to 143 s each on 16 vCPUs (AMD EPYC, Intel Xeon).", "HSE06-D3(BJ) single point in our DFT code, with a search for lower electronic states, 4 runs (130 to 148 atoms): 20 to 23 s each on one H200.", "ωB97M-V single point in our DFT code, with a search for lower electronic states (135 atoms): 58 s on one H100.", "ωB97M-V single point in our DFT code, with a search for lower electronic states, 3 runs (130 to 148 atoms): 57 to 66 s each on one H200.", "HSE06-D3(BJ) single point in our DFT code, with a search for lower electronic states (161 atoms): 3,035 s on 16 vCPUs (Intel Xeon).", "a run of our DFT code that needed more memory (161 atoms): 846 s on 16 vCPUs (AMD EPYC).", "ωB97M-V single point in our DFT code, with a search for lower electronic states (161 atoms): 1,533 s on 32 vCPUs (AMD EPYC).", "search for a molecule's low forms with the learned potential OrbMol-v2, 6 runs (2 to 31 atoms): 13 to 932 s each on 8 vCPUs (AMD EPYC, Intel Xeon).", "r²SCAN+rVV10 relaxation of a molecule in our DFT code, with the learned potential OrbMol-v2 choosing the steps, 6 runs (2 to 31 atoms): 12 to 823 s each on 16 vCPUs (AMD EPYC).", "r²SCAN+rVV10 single point of a molecule in our DFT code, with a search for lower electronic states, 4 runs (2 to 16 atoms): 32 to 53 s each on 8 vCPUs (AMD EPYC).", "rev-vdW-DF2 single point of a molecule in our DFT code, with a search for lower electronic states, 4 runs (2 to 16 atoms): 18 to 34 s each on 8 vCPUs (AMD EPYC).", "RPBE single point of a molecule in our DFT code, with a search for lower electronic states, 4 runs (2 to 16 atoms): 9 to 20 s each on 8 vCPUs (AMD EPYC).", "HSE06-D3(BJ) single point of a molecule in our DFT code, with a search for lower electronic states, 5 runs (5 to 31 atoms): 12 to 19 s each on one H200.", "ωB97M-V single point of a molecule in our DFT code, with a search for lower electronic states, 5 runs (5 to 31 atoms): 14 to 33 s each on one H200.", "HSE06-D3(BJ) single point of a molecule in our DFT code, with a search for lower electronic states (2 atoms): 19 s on 8 vCPUs (AMD EPYC).", "ωB97M-V single point of a molecule in our DFT code, with a search for lower electronic states (2 atoms): 66 s on 8 vCPUs (AMD EPYC).", "r²SCAN+rVV10 single point of a molecule in our DFT code, with a search for lower electronic states, 2 runs (29 to 31 atoms): 47 to 67 s each on 16 vCPUs (AMD EPYC).", "rev-vdW-DF2 single point of a molecule in our DFT code, with a search for lower electronic states, 2 runs (29 to 31 atoms): 32 to 38 s each on 16 vCPUs (AMD EPYC).", "RPBE single point of a molecule in our DFT code, with a search for lower electronic states, 2 runs (29 to 31 atoms): 17 to 25 s each on 16 vCPUs (AMD EPYC).", "r²SCAN+rVV10 single point of the bulk crystal in our DFT code, with a search for lower electronic states (30 atoms): 18 s on 16 vCPUs (AMD EPYC).", "rev-vdW-DF2 single point of the bulk crystal in our DFT code, with a search for lower electronic states (30 atoms): 11 s on 16 vCPUs (AMD EPYC).", "RPBE single point of the bulk crystal in our DFT code, with a search for lower electronic states (30 atoms): 10 s on 16 vCPUs (AMD EPYC).", "HSE06-D3(BJ) single point of the bulk crystal in our DFT code, with a search for lower electronic states (30 atoms): 23 s on one H200.", "ωB97M-V single point of the bulk crystal in our DFT code, with a search for lower electronic states (30 atoms): 36 s on one H200."]}